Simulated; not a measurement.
{"material": "amorphous Nb₂O₅", "defect": "Ga in place of Nb", "method": "These results are calculated by density functional theory, in the hybrid HSE06 unless a key names another functional. The film is modelled by 6 periodic cells, with no surface, which were chosen from 8 for a low energy and a wide gap. First the learned potential PET-MAD-S 1.6 quenched them from the melt at about 60 K/ps, with springs to keep hot anions from pairing. r²SCAN then aged each by keeping whichever of over 100 local disturbances lowered it, and r²SCAN+rVV10 relaxed it to zero stress. Plain r²SCAN then relaxed its atoms once more. Each site is a random Nb atom of a cell. The film only relaxes about the defect, and isn't melted or annealed with it, so an impurity that was there during growth may be bonded otherwise. Our plane-wave PAW DFT code relaxed each charge at fixed volume and spin, first in r²SCAN (500 eV) from distorted starts and from the neighbouring charges' structures, and then in HSE06 (450 eV) from the best of those, at Γ. Spin–orbit coupling and zero-point motion are left out. Charged cells have Kumagai and Oba's correction, and vertical levels that of Gake et al., both in our own code, with the film's dielectric constants from perturbation theory in r²SCAN, at Γ in one to three of its cells.", "known_error": "In our tests, mostly on vacancies, H and main-group guests in oxides and nitrides, a site's thermodynamic level in HSE06 moved by 0.05 eV in VASP at the same structures (root mean square), by 0.2 in a cell four times as large, and by 0.2 with 60% more starts, which moved a mean of six sites by 0.1. Most hardly moved, and a few by 1 eV or more. Those starts moved HSE06's vertical levels by 0.4 eV, and formation energies in both HSE06 and r²SCAN by 0.2, apart from two sites in Si₃N₄. Where we compared them, HSE06's gaps of such cells lay from about 1.5 eV under measured ones (SiO₂ and AlN) to about 1 over (Nb₂O₅), so whether a level near an edge is in a real film's gap isn't settled.", "check_against_measurements": "In HSE06, eleven vertical levels in amorphous oxides were 0.9 eV from measured absorption, photoemission and detrapping energies (root mean square), which misses our bar of 0.6, though an absorption also has the attraction that these leave out. The error in a change was 1.2 eV, against 2.1 for predicting none. HSE06's thermodynamic levels in two silicate glasses failed against redox potentials in melts: under 80% of pairs were in order, and changes were worse than predicting none. A melt compensates each charge and these cells don't, and the errors follow the defect's charge, by about 1 eV for each unit.", "warnings": ["Some of these results are doubtful; see the notes after them."], "definitions": "A level is the Fermi level at which two relaxed charges are equal in energy, whatever barrier lies between them. A vertical level keeps the atoms of its first charge, and has no attraction between electron and hole. Each method's edges are its own highest filled and lowest empty levels of the same cell with nothing added. They can be tail states, and they and the film's own traps can lie on the miscoordinated atoms that a fast quench leaves. U is the level at which a charge gains an electron less that at which it loses one. It is given only at sites where every carrier is on or beside the defect, and the spin on the Ga changes in both steps with no bond between anions made or broken, so its mean needn't be the difference of the mean levels. A carrier counts as spread if under about half of it lies in a sphere of 15 atoms' volume. So small a cell can't hold a shallow, hydrogen-like state. A state with no unpaired electron is spin-restricted. Each method has its own state of each charge, which is the lowest that it found, except that one with a spread carrier has to be 0.7 eV lower to count, and one with a carrier trapped elsewhere 0.5 eV. Charges that weren't tried can be lower, as the film itself can trap further carriers. A bond is any contact within 0.45 Å of the covalent radii's sum that no third atom bridges at over 80°. Formation energies have the Fermi level at the method's own valence edge, and exchange atoms with α-Ga and bcc Nb. They leave out what the glass itself gained, where undoing the defect shows a gain. If the Ga held all the change, its formal valence would be the charge plus 5. An atom's spin or share is that in its Voronoi cell.", "charges_tried": ["0", "−1", "−2", "−3", "−4"], "site": "4 of 6", "place_angstrom": [10.47, 2.58, 9.52], "bonds_of_the_Nb_that_was_there_in_r2scan": "O at 1.83, O at 1.88, O at 1.89, O at 1.94, O at 2.34, O at 2.44 Å", "the_host_cells_atoms_by_number_of_bonds_in_r2scan": {"Nb": {"5": 10, "6": 20}, "O": {"2": 56, "3": 18, "4": 1}}, "structure_before_relaxing_made_from_the_r2scan_host": {"lattice_angstrom": [[11.146, -0.055, -0.08], [-0.055, 11.798, -0.099], [-0.082, -0.099, 11.873]], "positions_angstrom": {"Nb1": [3.68, 3.13, -0.03], "Nb2": [6.65, 0.6, 6.44], "Nb3": [0.26, 9.41, 7.47], "Nb4": [9.34, 5.57, 2.59], "Nb5": [10.39, 7.79, 9.98], "Nb6": [5.37, 7.51, 9.48], "Nb7": [9.34, 8.76, 0.7], "Nb8": [3.93, 10.33, 2.14], "Nb9": [6.55, 10.57, 11.23], "Nb10": [3.1, 10.38, 9.17], "Nb11": [10.72, 11.57, 2.55], "Nb12": [5.12, 1.11, 9.78], "Nb13": [1.64, 2.27, 4.47], "Nb14": [2.14, 8.48, 4.59], "Nb15": [8.11, 5.39, 8.42], "Nb16": [1.86, 1.75, 8.07], "Nb17": [5.87, 4.78, 1.79], "Nb18": [5.63, 8.73, 5.91], "Nb19": [1.47, 5.82, 3.43], "Nb20": [4.78, 4.15, 8.22], "Nb21": [3.64, 6.84, 0.79], "Nb22": [1.7, 0.52, 11.79], "Nb23": [6.46, 5.13, 5.18], "Nb24": [0.69, 5.01, 11.75], "Nb25": [6.64, 7.96, 3.22], "Nb26": [9.17, 11.28, 8.78], "Nb27": [8.69, 2.43, 3.81], "Nb28": [9.97, 0.53, 5.99], "Nb29": [5.19, 1.92, 3.35], "O30": [2.79, 11.34, 1.15], "O31": [0.78, 3.27, 8.57], "O32": [10.88, 1.05, 7.68], "O33": [3.73, 1.15, 11.25], "O34": [7.71, 8.61, 1.93], "O35": [5.5, 10.5, 0.78], "O36": [5.22, 9.15, 3.36], "O37": [7.05, 2.05, 2.93], "O38": [9.3, 6.78, 8.54], "O39": [10.98, 8.51, 11.62], "O40": [3.54, 8.6, 1.35], "O41": [7.61, 10.67, 9.28], "O42": [3.34, 0.56, 8.66], "O43": [4.88, 2.85, 1.57], "O44": [8.71, 8.02, 10.79], "O45": [10.67, 11.26, 4.52], "O46": [3.74, 8.68, 8.97], "O47": [4.46, 7.05, 11.06], "O48": [5.46, 6.65, 2.04], "O49": [0.68, 8.82, 5.71], "O50": [0.25, 0.19, 0.81], "O51": [9.5, 3.63, 2.65], "O52": [5.95, 8.1, 7.56], "O53": [1.2, 4.05, 4.24], "O54": [2.27, 4.12, 11.06], "O55": [5.87, 1.33, 8.02], "O56": [7.53, 4.72, 1.22], "O57": [9.52, 0.96, 10.0], "O58": [4.6, 4.92, 0.31], "O59": [10.79, 3.33, 11.17], "O60": [5.64, 4.2, 3.63], "O61": [5.65, 6.83, 4.95], "O62": [2.4, 6.55, 4.9], "O63": [10.42, 2.09, 4.99], "O64": [6.57, 4.01, 8.55], "O65": [7.74, 6.12, 3.52], "O66": [3.76, 8.74, 5.72], "O67": [7.66, 5.62, 6.64], "O68": [9.22, 3.83, 8.86], "O69": [1.75, 1.43, 6.16], "O70": [8.4, 0.6, 7.42], "O71": [2.17, 2.29, 0.83], "O72": [9.35, 0.8, 2.59], "O73": [4.86, 10.95, 9.82], "O74": [3.19, 3.01, 7.8], "O75": [5.92, 10.69, 6.22], "O76": [4.64, 3.03, 10.05], "O77": [1.69, 10.52, 7.75], "O78": [6.51, 0.75, 10.94], "O79": [1.98, 6.66, 0.03], "O80": [2.07, 10.57, 10.63], "O81": [9.48, 6.91, 1.29], "O82": [2.92, 5.59, 2.27], "O83": [1.12, 1.07, 3.18], "O84": [2.67, 10.02, 3.59], "O85": [4.35, 5.82, 8.65], "O86": [4.84, 0.18, 3.02], "O87": [6.87, 6.36, 9.53], "O88": [1.31, 7.75, 3.05], "O89": [8.31, 10.37, 0.1], "O90": [0.3, 5.17, 1.65], "O91": [8.21, 0.77, 5.09], "O92": [1.15, 1.26, 10.05], "O93": [5.22, 4.37, 6.32], "O94": [7.29, 8.69, 4.86], "O95": [10.28, 9.82, 2.03], "O96": [6.2, 8.87, 10.42], "O97": [3.42, 2.43, 4.03], "O98": [10.58, 6.01, 3.82], "O99": [10.81, 5.98, 10.52], "O100": [10.35, 9.77, 9.21], "O101": [9.87, 10.46, 6.92], "O102": [5.71, 1.64, 5.25], "O103": [7.9, 3.68, 4.92], "O104": [0.57, 7.92, 8.5], "Ga105": [10.47, 2.58, 9.52]}}, "gap_in_hse06_ev": 4.3, "gap_in_r2scan_ev": 3.21, "levels": [{"charges": "0/−1", "above_valence_edge_in_hse06_ev": 2.72, "below_conduction_edge_in_hse06_ev": 1.58, "above_valence_edge_in_r2scan_ev": 0.9, "notes_on_hse06": ["Here a carrier lies mainly on the film's atoms beyond the defect's first neighbours at charge 0, in a trap that the film has anyway or that the defect made."]}, {"charges": "−1/−2", "above_valence_edge_in_hse06_ev": 0.73, "below_conduction_edge_in_hse06_ev": 3.57, "above_valence_edge_in_r2scan_ev": 0.56, "notes_on_hse06": ["Here the spin changes on the atoms beside the Ga, and hardly on the Ga itself."]}, {"charges": "−2/−3", "above_valence_edge_in_hse06_ev": 3.92, "below_conduction_edge_in_hse06_ev": 0.38, "above_valence_edge_in_r2scan_ev": 3.11, "notes_on_hse06": ["Here a carrier lies mainly on the film's atoms beyond the defect's first neighbours at charge −3, in a trap that the film has anyway or that the defect made."]}, {"charges": "−3/−4", "above_valence_edge_in_hse06_ev": 4.11, "below_conduction_edge_in_hse06_ev": 0.19, "notes_on_hse06": ["Here a carrier lies mainly on the film's atoms beyond the defect's first neighbours at charge −3 and −4, in a trap that the film has anyway or that the defect made."]}, {"charges": "0/−2", "above_valence_edge_in_hse06_ev": 1.72, "below_conduction_edge_in_hse06_ev": 2.58, "above_valence_edge_in_r2scan_ev": 0.73, "notes_on_hse06": ["Here a carrier lies mainly on the film's atoms beyond the defect's first neighbours at charge 0, in a trap that the film has anyway or that the defect made."]}], "vertical_levels": [{"from_charge": "−1", "to_charge": "−2", "above_valence_edge_in_hse06_ev": 2.64, "below_conduction_edge_in_hse06_ev": 1.66}], "states_in_hse06": [{"charge": "0", "unpaired_electrons": 0, "carriers": "some trapped elsewhere in the film", "lowest_of_the_charges_tried_at_fermi_levels": "below 1.72 eV", "formation_energy_in_r2scan_ev": 6.39, "bonds_of_the_added_Ga": "O at 1.80, O at 1.82, O at 1.82, O at 1.83 Å", "new_bonds_between_anions": ["O39–O44 at 1.47 Å"], "trapped_pairs": [{"what": "two holes, in a new bond", "mainly_on": [{"atom": "O39", "from_the_added_atom_angstrom": 6.0, "bonds": "O at 1.48, Nb at 2.08, Nb at 2.10 Å"}, {"atom": "O44", "from_the_added_atom_angstrom": 5.7, "bonds": "O at 1.48, Nb at 2.04, Nb at 2.06 Å"}]}], "other_minima": [{"uncorrected_energy_over_this_in_hse06_ev": 0.72, "unpaired_electrons": 0, "carriers": "on or beside the defect"}, {"uncorrected_energy_over_this_in_hse06_ev": 1.23, "unpaired_electrons": 0, "carriers": "on or beside the defect"}, {"uncorrected_energy_over_this_in_hse06_ev": 1.38, "unpaired_electrons": 2}], "unpaired_electrons_tried_in_either_method": [0, 2], "starts": {"HSE06": 4, "r²SCAN": 31}, "largest_force_ev_per_angstrom": 0.025, "relaxed_positions_of_atoms_that_moved_over_0.15_angstrom": {"Nb2": [6.56, 0.48, 6.46], "Nb3": [0.26, 9.84, 7.29], "Nb4": [9.23, 5.7, 2.41], "Nb5": [10.56, 7.68, 9.42], "Nb7": [9.28, 8.69, 0.94], "Nb10": [3.28, 10.47, 9.04], "Nb11": [10.75, 11.72, 2.25], "Nb14": [2.29, 8.39, 4.63], "Nb15": [7.92, 5.46, 8.46], "Nb18": [5.72, 8.62, 6.15], "Nb22": [1.85, 0.48, 11.69], "Nb25": [6.63, 7.8, 3.36], "Nb26": [9.31, 11.52, 8.84], "Nb28": [9.77, 0.01, 5.71], "O30": [2.67, 11.21, 1.18], "O31": [0.44, 2.82, 8.34], "O32": [10.96, 0.09, 7.34], "O34": [8.3, 7.89, 2.45], "O35": [5.3, 10.6, 0.57], "O36": [5.64, 9.19, 2.88], "O38": [9.17, 7.01, 8.47], "O39": [10.59, 8.69, 11.27], "O41": [8.0, 10.79, 9.77], "O42": [3.57, 0.64, 8.65], "O44": [9.22, 8.46, 10.76], "O45": [10.59, 11.12, 4.15], "O46": [3.97, 8.76, 8.82], "O49": [1.0, 9.09, 5.65], "O50": [0.27, 0.23, 0.6], "O51": [9.36, 3.77, 2.85], "O52": [6.17, 7.8, 7.67], "O54": [2.27, 4.24, 11.3], "O55": [6.06, 1.39, 8.05], "O57": [9.63, 1.28, 9.8], "O58": [4.61, 4.95, 0.46], "O59": [10.73, 3.64, 11.13], "O60": [5.57, 4.06, 3.68], "O62": [2.26, 6.47, 4.97], "O63": [10.21, 1.82, 5.02], "O65": [7.54, 5.76, 3.5], "O66": [3.93, 8.53, 5.74], "O68": [9.14, 4.21, 8.88], "O70": [8.37, 0.22, 7.38], "O72": [9.38, 0.94, 2.44], "O73": [5.09, 11.0, 9.7], "O74": [3.06, 3.11, 7.99], "O75": [5.8, 10.59, 6.51], "O77": [1.96, 10.66, 7.66], "O79": [1.88, 6.84, 0.18], "O80": [2.34, 10.54, 10.55], "O81": [9.66, 6.72, 0.85], "O84": [3.02, 9.88, 3.65], "O87": [6.85, 6.33, 9.77], "O89": [7.94, 9.94, 0.55], "O91": [8.01, 0.48, 5.05], "O92": [1.4, 1.1, 9.99], "O94": [7.18, 8.74, 4.97], "O95": [10.38, 9.81, 1.86], "O98": [10.43, 6.16, 3.65], "O99": [11.17, 6.15, 10.18], "O100": [10.46, 9.93, 8.95], "O101": [9.78, 9.94, 6.29], "O102": [5.55, 1.42, 5.27], "O103": [7.78, 3.47, 5.09], "O104": [0.61, 8.12, 8.12], "Ga105": [10.29, 2.96, 9.53]}}, {"charge": "−1", "unpaired_electrons": 1, "carriers": "on or beside the defect", "formation_energy_in_r2scan_ev": 7.29, "correction_included_in_hse06_ev": 0.15, "bonds_of_the_added_Ga": "O at 1.81, O at 1.82, O at 1.83, O at 1.89 Å", "atoms_with_most_spin": [{"atom": "O59", "spin": 0.91, "from_the_added_atom_angstrom": 1.9, "bonds": "Ga at 1.89, Nb at 2.14 Å"}], "other_minima": [{"uncorrected_energy_over_this_in_hse06_ev": -0.42, "unpaired_electrons": 1, "carriers": "some trapped elsewhere in the film"}, {"uncorrected_energy_over_this_in_hse06_ev": -0.33, "unpaired_electrons": 1, "carriers": "some trapped elsewhere in the film"}, {"uncorrected_energy_over_this_in_hse06_ev": 1.28, "unpaired_electrons": 1, "carriers": "some trapped elsewhere in the film"}], "unpaired_electrons_tried_in_either_method": [1], "starts": {"HSE06": 4, "r²SCAN": 15}, "largest_force_ev_per_angstrom": 0.04, "relaxed_positions_of_atoms_that_moved_over_0.15_angstrom": {"Nb15": [7.96, 5.38, 8.53], "Nb16": [1.67, 1.79, 8.13], "Nb20": [4.6, 4.21, 8.21], "Nb24": [0.76, 5.21, 11.76], "Nb28": [9.96, 0.36, 5.9], "O31": [0.43, 3.05, 8.54], "O32": [11.11, 0.59, 7.41], "O38": [9.13, 6.8, 8.61], "O45": [10.6, 11.15, 4.43], "O57": [9.59, 1.04, 9.83], "O59": [10.86, 3.33, 11.3], "O64": [6.37, 4.04, 8.54], "O68": [8.97, 4.01, 9.2], "O69": [1.84, 1.67, 6.14], "O74": [3.0, 3.1, 7.98], "O77": [1.73, 10.36, 7.79], "O87": [6.74, 6.33, 9.62], "O92": [1.28, 1.21, 10.12], "O101": [9.72, 10.28, 6.88], "O104": [0.35, 7.85, 8.34], "Ga105": [10.19, 2.75, 9.63]}}, {"charge": "−2", "unpaired_electrons": 0, "lowest_of_the_charges_tried_at_fermi_levels": "above 1.72 eV and below 3.92 eV", "formation_energy_in_r2scan_ev": 7.85, "correction_included_in_hse06_ev": 0.38, "bonds_of_the_added_Ga": "O at 1.81, O at 1.82, O at 1.82, O at 1.84 Å", "unpaired_electrons_tried_in_either_method": [0, 2], "starts": {"HSE06": 2, "r²SCAN": 12}, "largest_force_ev_per_angstrom": 0.022, "relaxed_positions_of_atoms_that_moved_over_0.15_angstrom": {"Nb3": [0.18, 9.71, 7.48], "Nb11": [10.72, 11.62, 2.38], "Nb28": [9.91, 0.24, 5.85], "O31": [0.34, 2.87, 8.42], "O32": [11.11, 0.21, 7.42], "O45": [10.59, 11.12, 4.36], "O49": [0.75, 9.04, 5.74], "O51": [9.45, 3.64, 2.79], "O57": [9.54, 1.11, 9.83], "O59": [10.71, 3.5, 11.21], "O62": [2.27, 6.56, 5.01], "O63": [10.28, 1.95, 5.08], "O64": [6.41, 4.08, 8.52], "O68": [9.02, 4.08, 8.98], "O69": [1.8, 1.6, 6.15], "O74": [2.99, 3.1, 8.02], "O77": [1.89, 10.44, 7.73], "O91": [8.11, 0.57, 5.0], "O92": [1.33, 1.18, 10.08], "O93": [5.06, 4.4, 6.31], "O99": [10.96, 6.11, 10.41], "O100": [10.4, 9.97, 9.21], "O101": [9.57, 10.2, 6.8], "O103": [7.8, 3.55, 5.0], "O104": [0.41, 8.1, 8.35], "Ga105": [10.16, 2.81, 9.62]}}, {"charge": "−3", "unpaired_electrons": 1, "carriers": "some trapped elsewhere in the film", "lowest_of_the_charges_tried_at_fermi_levels": "above 3.92 eV and below 4.11 eV", "formation_energy_in_r2scan_ev": 10.96, "correction_included_in_hse06_ev": 0.49, "bonds_of_the_added_Ga": "O at 1.81, O at 1.82, O at 1.82, O at 1.84 Å", "atoms_with_most_spin": [{"atom": "Nb29", "spin": 0.56, "from_the_added_atom_angstrom": 7.7, "bonds": "O at 1.80, O at 1.98, O at 2.00, O at 2.02, O at 2.09, O at 2.33 Å"}, {"atom": "Nb2", "spin": 0.1, "from_the_added_atom_angstrom": 5.3, "bonds": "O at 1.80, O at 1.84, O at 1.93, O at 2.03, O at 2.04 Å"}], "unpaired_electrons_tried_in_either_method": [1], "starts": {"HSE06": 2, "r²SCAN": 11}, "largest_force_ev_per_angstrom": 0.031, "relaxed_positions_of_atoms_that_moved_over_0.15_angstrom": {"Nb3": [0.18, 9.72, 7.46], "Nb11": [10.71, 11.58, 2.38], "Nb28": [9.94, 0.29, 5.83], "O31": [0.37, 2.86, 8.41], "O32": [11.12, 0.2, 7.42], "O45": [10.55, 11.09, 4.36], "O49": [0.77, 9.03, 5.74], "O57": [9.55, 1.11, 9.81], "O59": [10.7, 3.51, 11.2], "O62": [2.28, 6.55, 5.01], "O63": [10.38, 1.93, 5.04], "O64": [6.43, 4.07, 8.53], "O68": [9.05, 4.07, 8.96], "O74": [3.01, 3.1, 8.01], "O77": [1.9, 10.46, 7.73], "O91": [8.14, 0.61, 4.98], "O92": [1.33, 1.15, 10.07], "O99": [10.99, 6.11, 10.37], "O100": [10.41, 9.97, 9.22], "O101": [9.58, 10.19, 6.81], "O103": [7.82, 3.55, 4.97], "O104": [0.42, 8.1, 8.33], "Ga105": [10.19, 2.81, 9.61]}}, {"charge": "−4", "unpaired_electrons": 2, "carriers": "some trapped elsewhere in the film", "lowest_of_the_charges_tried_at_fermi_levels": "above 4.11 eV", "correction_included_in_hse06_ev": 0.7, "bonds_of_the_added_Ga": "O at 1.81, O at 1.82, O at 1.82, O at 1.84 Å", "atoms_with_most_spin": [{"atom": "Nb29", "spin": 0.6, "from_the_added_atom_angstrom": 7.7, "bonds": "O at 1.78, O at 1.98, O at 2.02, O at 2.02, O at 2.10, O at 2.33 Å"}, {"atom": "Nb8", "spin": 0.47, "from_the_added_atom_angstrom": 8.0, "bonds": "O at 1.82, O at 1.97, O at 2.02, O at 2.03, O at 2.06, O at 2.14 Å"}, {"atom": "Nb2", "spin": 0.13, "from_the_added_atom_angstrom": 5.3, "bonds": "O at 1.80, O at 1.84, O at 1.93, O at 2.03, O at 2.05 Å"}, {"atom": "Nb9", "spin": 0.11, "from_the_added_atom_angstrom": 5.6, "bonds": "O at 1.83, O at 1.85, O at 1.92, O at 2.02, O at 2.18, O at 2.19 Å"}], "other_minima": [{"uncorrected_energy_over_this_in_hse06_ev": 0.38, "unpaired_electrons": 0}], "unpaired_electrons_tried_in_either_method": [0, 2], "starts": {"HSE06": 2, "r²SCAN": 20}, "largest_force_ev_per_angstrom": 0.041, "relaxed_positions_of_atoms_that_moved_over_0.15_angstrom": {"Nb3": [0.19, 9.73, 7.47], "Nb11": [10.71, 11.59, 2.38], "Nb26": [9.2, 11.43, 8.72], "Nb28": [9.94, 0.3, 5.84], "O31": [0.38, 2.87, 8.41], "O32": [11.12, 0.2, 7.43], "O38": [9.21, 6.91, 8.52], "O41": [7.67, 10.81, 9.33], "O45": [10.55, 11.09, 4.36], "O49": [0.75, 9.06, 5.75], "O57": [9.56, 1.13, 9.81], "O59": [10.7, 3.53, 11.2], "O63": [10.39, 1.94, 5.06], "O64": [6.44, 4.08, 8.52], "O68": [9.06, 4.1, 8.95], "O69": [1.81, 1.56, 6.19], "O70": [8.48, 0.68, 7.31], "O74": [3.02, 3.1, 8.02], "O77": [1.9, 10.47, 7.73], "O91": [8.14, 0.62, 4.98], "O92": [1.35, 1.15, 10.07], "O99": [10.97, 6.12, 10.38], "O100": [10.41, 9.99, 9.23], "O101": [9.58, 10.2, 6.82], "O103": [7.81, 3.56, 4.98], "O104": [0.43, 8.12, 8.36], "Ga105": [10.19, 2.83, 9.61]}}], "notes_on_the_results": {"warnings": ["A later check found that this learned potential's quench tends to leave Nb₂O₅ too open. We haven't tested how that affects the defects."]}}